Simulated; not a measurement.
{"formula": "Mg8RhBi2", "space_group": "C2/m", "property": "relaxed structure and formation energy", "method": {"name": "r²SCAN", "program": "our DFT code", "known_error": "On alloys and other crystals with few anions or none in our tests, it missed measured formation enthalpies by 0.05 eV per atom and volumes by 1.5% on average. Its competing phases and elements may have used any of our builds. Put on one zero, their energies agreed within 0.13 meV per atom in nine of ten, but about one magnetic run in fifty ended in another state."}, "notes": ["The values with spin–orbit coupling rest on a further run, with no atom moved. All the others leave it out. In our tests on six compounds, our DFT code and VASP differed by 0.01 eV per atom on average in the coupling's effect on the formation energy.", "The hull is built from a list of measured and predicted phases of these elements, in the same method. Most of those were relaxed by a learned potential and then loosely by DFT, which in a few left the potential's cell as it was.", "In our tests the cohesive energies of 22 transition metals missed by 0.4 eV per atom on average, and a compound carries its elements' errors in proportion.", "Without spin–orbit coupling, which lowers free atoms of Tl, Pb, Bi and Po, the cohesive energy is too high.", "The states at the Fermi level are averaged over about 0.1 eV.", "A label such as Mg1 counts that element's sites, in the structure's order.", "The formation energy is relative to hcp Mg, fcc Rh and rhombohedral Bi.", "Our list of phases has no other structure of this formula, so none was compared."], "values": {"formation_energy_eV_per_atom": -0.177, "energy_above_hull_meV_per_atom": 111, "cohesive_energy_eV_per_atom": 2.33, "band_gap_eV": 0.0, "states_at_fermi_level_per_eV_per_atom": 0.29, "unenhanced_sommerfeld_coefficient_mJ_per_K2_per_mol_of_atoms": 0.68, "density_g_per_cm3": 4.69, "volume_Å3_per_atom": 23.03, "magnetic_order": "none", "formation_energy_with_spin_orbit_eV_per_atom": -0.161, "band_gap_with_spin_orbit_eV": 0.0, "states_at_fermi_level_with_spin_orbit_per_eV_per_atom": 0.3, "dimensions_of_bonding": 3, "is_polar": false, "nearest_neighbours_Å": {"Mg–Rh": 2.76, "Mg–Mg": 2.82, "Mg–Bi": 2.92}, "neighbours": {"Mg1": "1 Rh at 2.76 Å, 4 Mg (2 at 2.98 and 2 at 3.04 Å) and 3 Bi at 3.05 Å", "Mg2": "1 Rh at 2.85 Å, 7 Mg at 2.97 to 3.60 Å and 3 Bi (2 at 3.17 and 1 at 3.28 Å)", "Mg3": "2 Rh at 2.82 Å, 8 Mg (6 at 2.82 to 2.98 and 2 at 3.35 to 3.60 Å) and 2 Bi at 3.71 Å [1 more Bi at 3.97 Å]", "Mg4": "7 Mg at 2.82 to 3.40 Å, 2 Bi at 2.92 and 3.07 Å and 2 Rh at 3.21 Å", "Rh": "12 Mg (8 at 2.76 to 2.85 and 4 at 3.21 Å) [distorted cuboctahedron]", "Bi": "10 Mg (8 at 2.92 to 3.28 and 2 at 3.71 Å) [1 more Mg at 3.97 Å]"}, "lowest_mixture_of_other_formulas": [{"formula": "Mg44Rh7", "space_group": "F-43m", "share_of_atoms": 0.464, "formation_energy_eV_per_atom": -0.228, "structure_is_from": "the Materials Project"}, {"formula": "Mg3Bi2", "space_group": "Ia-3", "share_of_atoms": 0.455, "formation_energy_eV_per_atom": -0.324, "structure_is_from": "the Materials Project"}, {"formula": "Mg2Rh", "space_group": "I4/mmm", "share_of_atoms": 0.082, "formation_energy_eV_per_atom": -0.429, "structure_is_from": "the Materials Project"}], "energy_above_that_mixture_meV_per_atom": 111}, "structure": {"cell": {"a": 15.694, "b": 4.527, "c": 7.945, "beta": 116.17}, "sites": [["Mg", "4i", 0.136, 0, 0.3694], ["Mg", "4i", 0.1584, 0, 0.9148], ["Mg", "4i", 0.381, 0, 0.8869], ["Mg", "4i", 0.4935, 0, 0.2805], ["Rh", "2a", 0, 0, 0], ["Bi", "4i", 0.3251, 0, 0.3481]], "relaxed_in": "r²SCAN", "before_relaxation": {"source": "a calculated one from the Alexandria database", "space_group": "C2/m", "cell": {"a": 15.816, "b": 4.617, "c": 7.912, "beta": 116.19}, "sites": [["Mg", "4i", 0.1315, 0, 0.3708], ["Mg", "4i", 0.152, 0, 0.9068], ["Mg", "4i", 0.38, 0, 0.884], ["Mg", "4i", 0.4945, 0, 0.2843], ["Rh", "2a", 0, 0, 0], ["Bi", "4i", 0.3203, 0, 0.3387]]}}, "notes_on_the_results": {"notes": ["DFT reaches this structure both by itself and after a learned potential has taken the relaxation's first steps. No distortion of lower symmetry was looked for, except any that an order of spins or orbitals brings, so the crystal may be unstable against one.", "No moments survive from a start with parallel spins. The first, coarse run had moments, which died in the relaxation."]}, "run_times": {"relaxation_and_ground_state": ["The learned potential PET-MAD, first guess at the structure, which DFT may not use (11 atoms): 12 s on 4 vCPUs (Intel Xeon).", "Our DFT code, r²SCAN single point, 3 runs (11 atoms): from 15 s (135 k-points, light settings) to 37 s (45 k-points, spin-polarised) on 4 vCPUs (Intel Xeon), summing to 70 s.", "Our DFT code, r²SCAN single point, 2 runs (11 atoms): 15 s (135 k-points, spin-polarised, light settings) and 17 s (384 k-points) on 16 vCPUs (Intel Xeon).", "Our DFT code, r²SCAN relaxation, 3 runs (11 atoms): from 20 s (60 k-points, 5 steps) to 36 s (144 k-points, spin-polarised, 7 steps) on 16 vCPUs (Intel Xeon), summing to 91 s.", "Our DFT code, r²SCAN single point with band energies (11 atoms, 200 k-points, bands at 282 k-points): 19 s on 16 vCPUs (Intel Xeon).", "Our DFT code, r²SCAN single point with density of states (11 atoms, 80 k-points, 640-point k-mesh for the density of states): 19 s on 16 vCPUs (Intel Xeon).", "Our DFT code, r²SCAN+SOC single point with density of states (11 atoms, 80 k-points, 640-point k-mesh for the density of states): 59 s on 16 vCPUs (Intel Xeon).", "Together these used 64 vCPU-minutes."]}}